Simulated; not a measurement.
{"formula": "Cs(NH3)NH2", "space_group": "Pnma", "property": "electric field gradients and quadrupole couplings", "method": {"name": "r²SCAN", "program": "dft", "known_error": "In our tests on 74 crystals, 83 quadrupole couplings of various elements lay typically 10% from the measured ones, and within 25% four times in five, though small ones can be far off."}, "notes": ["The gradients are for atoms at rest. Vzz is the tensor's principal value of largest size. A coupling is the size of eQVzz/h, for the isotope's tabulated quadrupole moment Q (Stone, IAEA, INDC(NDS)-0833, 2021). A site's number counts its element's sites in the structure's order.", "Our tests had no ²H, and no ¹⁴N in a molecule. Where water or a CH₃, NH₃ or NH₄ group turns, a measured coupling is an average, and can be far smaller.", "The remaining notes are on the crystal's structure and ground state.", "The gap in r²SCAN is typically 20 to 30% too narrow, by our tests."], "caution": "The crystal's structure or ground state is in some doubt; see the notes after the results.", "values": {"sites": {"Cs": {"Vzz_1e21_V_per_m2": -5.91, "asymmetry": 0.01, "isotope": "133Cs", "quadrupole_coupling_size_MHz": 0.49, "highest_NQR_line_MHz": 0.105}, "N1": {"Vzz_1e21_V_per_m2": -7.56, "asymmetry": 0.76, "Vzz_axis": "along b", "isotope": "14N", "quadrupole_coupling_size_MHz": 3.74, "highest_NQR_line_MHz": 3.52}, "N2": {"Vzz_1e21_V_per_m2": -6.88, "asymmetry": 0.29, "Vzz_axis": "at 73° to the line to its nearest atom, an H", "isotope": "14N", "quadrupole_coupling_size_MHz": 3.4, "highest_NQR_line_MHz": 2.8}, "H1": {"Vzz_1e21_V_per_m2": 3.79, "asymmetry": 0.13, "isotope": "2H", "quadrupole_coupling_size_MHz": 0.262, "highest_NQR_line_MHz": 0.205}, "H2": {"Vzz_1e21_V_per_m2": 3.71, "asymmetry": 0.1, "isotope": "2H", "quadrupole_coupling_size_MHz": 0.257, "highest_NQR_line_MHz": 0.199}, "H3": {"Vzz_1e21_V_per_m2": 3.85, "asymmetry": 0.14, "isotope": "2H", "quadrupole_coupling_size_MHz": 0.266, "highest_NQR_line_MHz": 0.209}, "H4": {"Vzz_1e21_V_per_m2": 2.78, "asymmetry": 0.14, "isotope": "2H", "quadrupole_coupling_size_MHz": 0.192, "highest_NQR_line_MHz": 0.151}}}, "structure": {"cell": {"a": 7.167, "b": 5.336, "c": 9.915}, "sites": [["Cs", "4c", 0.2205, 0.25, 0.071], ["N", "4c", 0.1426, 0.25, 0.376], ["N", "4c", 0.4945, 0.25, 0.7398], ["H", "4c", 0.1252, 0.25, 0.4784], ["H", "4c", 0.1362, 0.25, 0.756], ["H", "4c", 0.2849, 0.25, 0.3667], ["H", "8d", 0.0488, 0.5933, 0.2928]], "relaxed_in": "r²SCAN", "starting_structure": "a calculated one from the Materials Project"}, "ground_state": {"method": "r²SCAN", "program": "dft", "energy_above_hull_meV_per_atom": 0, "magnetic_order": "none"}, "notes_on_the_results": {"notes": ["By Löwdin's projections, N1's p orbital along the axis of Vzz holds 1.72 electrons, and the two across it 1.33 each on average; N2's p orbital along the axis of Vzz holds 1.73 electrons, and the two across it 1.32 each on average. These counts move charge from anions to cations, so they compare only between sites with like neighbours, and to about 0.03 electron. In our tests such counts followed large changes of a gradient, but not always those of about 10%.", "The remaining notes are on the crystal's structure and ground state.", "Learned potentials relaxed some other structures of this formula and put them higher, and DFT didn't calculate them, so one may still be lower."]}, "run_times": {"this_property": ["r²SCAN single point with electric field gradients (32 atoms, 108 k-points): 6 s on 16 vCPUs (AMD EPYC).", "r²SCAN single point (32 atoms, 108 k-points): 8 s on 16 vCPUs (AMD EPYC).", "Together these used 3.7 vCPU-minutes."]}}